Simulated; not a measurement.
{"material": "amorphous Lu₀.₈Hf₀.₂O₁.₆ on monolayer WS₂", "family": "amorphous insulators on monolayer channels", "design": {"channel": "WS2", "host": "Lu", "guest": "Hf", "share": 0.2, "nitrogen": 0}, "what": "one periodic stack of amorphous Lu₀.₈Hf₀.₂O₁.₆ and monolayer WS₂, with two interfaces", "formula": "Hf8Lu32W12H8O68S24", "method": "A stack is periodic, with one perfect trigonal prismatic sheet of 12 formula units between the two faces of a film of the insulator. The film was melted and quenched alone by the learned potential PET-MAD, with every mass set to 25 u, and four hydrogens on each face, which extra anions balance (two H₂O in an oxide). Restraints kept it within 21 Å, the anions apart, and each hydrogen on an anion near its face. That potential, with D3's dispersion, laid the sheet on the film and set the stack's height. Then r²SCAN+rVV10 relaxed its atoms for up to about eight steps at Γ, and r²SCAN at one other k-point lined up the sheet and the film's middle by the potentials at their atoms. The insulator's edges are medians over 6 cells of the glass alone, which PET-MAD quenched and r²SCAN relaxed. They are from PBE0 with 1/ε∞ of exact exchange, in one snapshot of PET-MAD's zero-point and 300 K vibrations. The sheet is cut from the 2H crystal, as r²SCAN+rVV10 relaxes that. Its edges are the free sheet's in HSE06, each moved as spin–orbit coupling moves r²SCAN's. The code is our DFT code, but for the crystal, the spin–orbit shifts and the glass's ε∞, which are VASP's.", "check_against_measurements": {"summary": "This method failed its check, against 20 barriers for holes by photoemission on MoS₂ and WS₂ of one or more layers. A change of insulator was 1.31 eV off (root mean square), where 0.5 was allowed and predicting no change gives 1.28. The values were 1.0 eV off, and the worst, one each of TiO₂ and ZnO, 2.5 eV. Three changes of channel on silica were 0.95 eV off, against 0.57. Six conduction edges by internal photoemission were from 0.4 eV too low to 1.4 eV too high. These figures are from before hydrogen was tethered to the anions in the melt. The channel's gap, which the barrier for electrons subtracts, is unchecked, as are the density, the permittivity and the bonds.", "properties": {}}, "caveats": ["The barriers rest on the dipoles of the film's faces, which the potential and the assumed amount of hydrogen set, and the standard errors leave that out. The potential feels no long-range field, and nothing keeps a film unpolarised. So a stack's barriers are for the film's middle, between faces whose own can differ by 2 eV. An insulator that is grown on a sheet may meet it quite differently, and its screening of the sheet's gap isn't included.", "A stack has a gap if r²SCAN gives it over 0.3 eV at its one k-point. The others are averaged in, and the mean is unsound if they are the majority.", "By our own rule, a cell is partly crystallised if its cations' strongest Bragg peak is over half a perfect crystal's. Glassy ones have 0.15 to 0.4 of it, and some lie between.", "The hybrid's gaps of these glasses can miss those of real films by about 2 eV either way. Silica's is 9.9 eV against a measured 8.9 (Afanas'ev and Stesmans, 2000).", "The quick quench leaves defects in some films, such as molecules of water, or silicon with under four anions."], "this_stack": {"electron_barrier_ev": 2.371, "hole_barrier_ev": 1.353, "r2scan_gap_at_one_k_point_ev": 2.25}, "mean_of_all_stacks": {"electron_barrier_ev": 2.719, "hole_barrier_ev": 1.005, "percent_with_a_gap": 100.0}, "partly_crystallised": false, "strongest_bragg_peak_of_the_cations": 0.361, "closest_pair_across_without_hydrogen": {"atoms": "S–O", "angstrom": 2.84}, "hydrogens_on_no_anion": 0, "oxygens_with_two_or_more_hydrogens": 0, "quench_ps": 15.0, "structure_from_learned_potential": {"lattice_angstrom": [[10.97, 0.0, 0.0], [-5.485, 9.5, 0.0], [0.0, 0.0, 22.638]], "sites_fractional": [["W", 0.1803, 0.7026, 0.0566], ["S", 0.8459, 0.3683, 0.9879], ["S", 0.8486, 0.3706, 0.1264], ["W", 0.3481, 0.0347, 0.0561], ["S", 0.0132, 0.7005, 0.9869], ["S", 0.0133, 0.7029, 0.1252], ["W", 0.1785, 0.2007, 0.0554], ["S", 0.8451, 0.8682, 0.9867], ["S", 0.8485, 0.8701, 0.1245], ["W", 0.3465, 0.5361, 0.0571], ["S", 0.0128, 0.2023, 0.9861], ["S", 0.0144, 0.2022, 0.1253], ["W", 0.5123, 0.8671, 0.0581], ["S", 0.1805, 0.5364, 0.9879], ["S", 0.1795, 0.5354, 0.1258], ["W", 0.5128, 0.3668, 0.0571], ["S", 0.1808, 0.0343, 0.9864], ["S", 0.1795, 0.0337, 0.1231], ["W", 0.6796, 0.7022, 0.0567], ["S", 0.3478, 0.3694, 0.988], ["S", 0.3441, 0.3664, 0.1247], ["W", 0.8493, 0.0365, 0.0567], ["S", 0.5131, 0.7023, 0.988], ["S", 0.514, 0.7011, 0.1264], ["W", 0.68, 0.2042, 0.0584], ["S", 0.3491, 0.8685, 0.9876], ["S", 0.3459, 0.8684, 0.1263], ["W", 0.8472, 0.5356, 0.0568], ["S", 0.5147, 0.2026, 0.9881], ["S", 0.5117, 0.2006, 0.1264], ["W", 0.0129, 0.8673, 0.0552], ["S", 0.6794, 0.5347, 0.988], ["S", 0.6786, 0.5349, 0.1247], ["W", 0.0135, 0.3683, 0.0565], ["S", 0.6804, 0.0375, 0.9921], ["S", 0.6815, 0.0354, 0.1266], ["Lu", 0.9881, 0.7356, 0.6257], ["Lu", 0.1922, 0.1788, 0.4002], ["Lu", 0.7562, 0.3061, 0.4722], ["Lu", 0.9424, 0.1748, 0.4707], ["O", 0.752, 0.6065, 0.6197], ["Lu", 0.5462, 0.2328, 0.3063], ["O", 0.6735, 0.9581, 0.6574], ["O", 0.6343, 0.0322, 0.7596], ["O", 0.1632, 0.0737, 0.2565], ["Lu", 0.8181, 0.1496, 0.7043], ["O", 0.9045, 0.3092, 0.7783], ["O", 0.8191, 0.524, 0.8513], ["O", 0.1671, 0.1602, 0.7508], ["O", 0.469, 0.6804, 0.6656], ["Lu", 0.9867, 0.4045, 0.5734], ["O", 0.0811, 0.6709, 0.4292], ["O", 0.2592, 0.6729, 0.3489], ["O", 0.9216, 0.8962, 0.6204], ["Lu", 0.3198, 0.352, 0.5455], ["Lu", 0.4554, 0.6847, 0.3333], ["O", 0.9719, 0.7499, 0.525], ["O", 0.1914, 0.995, 0.4289], ["O", 0.5559, 0.8119, 0.5552], ["O", 0.6812, 0.4744, 0.3277], ["O", 0.1288, 0.1829, 0.5038], ["O", 0.4807, 0.7712, 0.7829], ["O", 0.2894, 0.8225, 0.8413], ["O", 0.2207, 0.4229, 0.863], ["O", 0.8937, 0.0535, 0.7759], ["O", 0.2723, 0.6359, 0.496], ["O", 0.1202, 0.3384, 0.2694], ["O", 0.3272, 0.2385, 0.6195], ["Hf", 0.989, 0.9749, 0.7151], ["O", 0.6841, 0.6825, 0.8385], ["O", 0.2377, 0.683, 0.7152], ["O", 0.9924, 0.4023, 0.4783], ["Lu", 0.7019, 0.8698, 0.8025], ["O", 0.9987, 0.1521, 0.6673], ["O", 0.5716, 0.2254, 0.402], ["Lu", 0.7464, 0.591, 0.5208], ["O", 0.232, 0.9584, 0.5528], ["O", 0.3708, 0.2804, 0.3417], ["Lu", 0.926, 0.2229, 0.326], ["Hf", 0.4801, 0.9829, 0.8227], ["O", 0.7736, 0.1385, 0.4072], ["O", 0.5741, 0.1731, 0.6314], ["Lu", 0.2786, 0.6232, 0.8151], ["O", 0.9724, 0.0411, 0.3616], ["O", 0.3967, 0.8839, 0.6227], ["O", 0.7414, 0.2362, 0.281], ["Lu", 0.8938, 0.575, 0.3666], ["Lu", 0.9386, 0.8992, 0.2769], ["O", 0.1776, 0.4257, 0.7458], ["O", 0.858, 0.9511, 0.4854], ["Lu", 0.3469, 0.0502, 0.6474], ["Lu", 0.8048, 0.6412, 0.771], ["Lu", 0.3305, 0.664, 0.5969], ["O", 0.3923, 0.292, 0.4675], ["O", 0.097, 0.3085, 0.3988], ["O", 0.9779, 0.4434, 0.3556], ["O", 0.7674, 0.7952, 0.7216], ["O", 0.5743, 0.8472, 0.4034], ["Lu", 0.3117, 0.3205, 0.2569], ["O", 0.8334, 0.1868, 0.5474], ["Lu", 0.2189, 0.8519, 0.3662], ["O", 0.4444, 0.5489, 0.2641], ["Lu", 0.7805, 0.8665, 0.3999], ["O", 0.3536, 0.8962, 0.4496], ["O", 0.6871, 0.7376, 0.3197], ["Lu", 0.0732, 0.2512, 0.8049], ["Lu", 0.0244, 0.9697, 0.5369], ["Hf", 0.0371, 0.4991, 0.728], ["O", 0.8242, 0.7083, 0.2276], ["Hf", 0.1511, 0.5151, 0.4114], ["Lu", 0.4981, 0.6878, 0.4781], ["O", 0.8937, 0.3649, 0.6625], ["O", 0.0674, 0.5888, 0.8065], ["O", 0.7892, 0.4231, 0.5545], ["O", 0.6847, 0.4162, 0.7402], ["O", 0.0097, 0.7844, 0.3327], ["O", 0.1995, 0.4287, 0.5997], ["O", 0.1145, 0.6463, 0.5834], ["O", 0.1332, 0.9168, 0.6807], ["Lu", 0.7083, 0.3914, 0.6471], ["Lu", 0.2094, 0.3029, 0.6775], ["O", 0.8463, 0.0385, 0.2635], ["Lu", 0.1598, 0.8135, 0.7641], ["O", 0.5434, 0.1691, 0.8512], ["O", 0.5716, 0.1016, 0.4961], ["O", 0.9913, 0.85, 0.7842], ["Hf", 0.4761, 0.8571, 0.7023], ["Hf", 0.6435, 0.571, 0.2603], ["O", 0.4399, 0.9995, 0.3336], ["O", 0.3803, 0.9715, 0.7379], ["Lu", 0.3713, 0.0938, 0.4858], ["O", 0.9596, 0.6303, 0.7073], ["Lu", 0.619, 0.029, 0.5767], ["O", 0.754, 0.4857, 0.442], ["O", 0.6134, 0.9376, 0.8728], ["O", 0.5185, 0.3541, 0.2367], ["Hf", 0.17, 0.7618, 0.5051], ["O", 0.6721, 0.6655, 0.4439], ["Lu", 0.6782, 0.763, 0.6309], ["Lu", 0.541, 0.4408, 0.4057], ["O", 0.5145, 0.5441, 0.5408], ["Hf", 0.5518, 0.0217, 0.4078], ["Lu", 0.7239, 0.3231, 0.8117], ["O", 0.3842, 0.5373, 0.4034], ["H", 0.766, 0.2617, 0.2401], ["H", 0.7846, 0.031, 0.2318], ["H", 0.1421, 0.4352, 0.2709], ["H", 0.1922, 0.0433, 0.2217], ["H", 0.6547, 0.9909, 0.9085], ["H", 0.25, 0.4171, 0.9025], ["H", 0.6892, 0.6461, 0.8764], ["H", 0.9202, 0.5582, 0.8537]]}, "structure_after_r2scan": {"lattice_angstrom": [[10.97, 0.0, 0.0], [-5.485, 9.5, 0.0], [0.0, 0.0, 22.638]], "sites_fractional": [["W", 0.155, 0.7163, 0.0551], ["S", 0.8214, 0.3826, 0.9874], ["S", 0.823, 0.3844, 0.1265], ["W", 0.3224, 0.0492, 0.0546], ["S", 0.9876, 0.7143, 0.9854], ["S", 0.99, 0.7173, 0.1248], ["W", 0.1533, 0.2147, 0.0556], ["S", 0.8202, 0.8826, 0.986], ["S", 0.8228, 0.8828, 0.1248], ["W", 0.3218, 0.5501, 0.0571], ["S", 0.9877, 0.2163, 0.9862], ["S", 0.9886, 0.216, 0.1257], ["W", 0.4877, 0.8822, 0.0566], ["S", 0.1556, 0.5489, 0.9867], ["S", 0.1547, 0.5506, 0.1258], ["W", 0.4884, 0.3808, 0.0567], ["S", 0.1547, 0.0493, 0.9854], ["S", 0.1541, 0.0471, 0.1232], ["W", 0.6545, 0.7165, 0.0561], ["S", 0.3228, 0.3829, 0.9885], ["S", 0.3202, 0.3801, 0.1258], ["W", 0.8228, 0.0499, 0.0564], ["S", 0.4871, 0.7157, 0.9869], ["S", 0.4888, 0.7168, 0.1262], ["W", 0.6547, 0.2181, 0.0575], ["S", 0.3232, 0.8827, 0.9859], ["S", 0.3205, 0.8829, 0.1251], ["W", 0.8227, 0.5503, 0.0564], ["S", 0.4901, 0.2174, 0.9864], ["S", 0.4855, 0.2127, 0.1256], ["W", 0.9873, 0.881, 0.0546], ["S", 0.6548, 0.5487, 0.9873], ["S", 0.6538, 0.549, 0.125], ["W", 0.9887, 0.3828, 0.0564], ["S", 0.6552, 0.0531, 0.99], ["S", 0.6554, 0.0494, 0.1263], ["Lu", 0.9941, 0.727, 0.6271], ["Lu", 0.1991, 0.1719, 0.4], ["Lu", 0.7648, 0.3037, 0.4709], ["Lu", 0.9496, 0.1688, 0.4722], ["O", 0.7585, 0.6009, 0.6203], ["Lu", 0.5563, 0.2315, 0.3071], ["O", 0.6796, 0.9559, 0.6598], ["O", 0.647, 0.0666, 0.7606], ["O", 0.1704, 0.0732, 0.2577], ["Lu", 0.829, 0.1476, 0.7036], ["O", 0.9198, 0.3086, 0.7777], ["O", 0.8254, 0.5038, 0.8442], ["O", 0.1734, 0.1526, 0.7507], ["O", 0.4763, 0.6795, 0.668], ["Lu", 0.9944, 0.3991, 0.5741], ["O", 0.0871, 0.6659, 0.4293], ["O", 0.2648, 0.6674, 0.3492], ["O", 0.9268, 0.8893, 0.6225], ["Lu", 0.3272, 0.3476, 0.5453], ["Lu", 0.4605, 0.6808, 0.3343], ["O", 0.9788, 0.7453, 0.5258], ["O", 0.1994, 0.9896, 0.4293], ["O", 0.562, 0.8074, 0.5568], ["O", 0.6901, 0.4727, 0.3268], ["O", 0.1387, 0.1762, 0.5028], ["O", 0.501, 0.7874, 0.7843], ["O", 0.3017, 0.8154, 0.8429], ["O", 0.2311, 0.4218, 0.8614], ["O", 0.8997, 0.0486, 0.7761], ["O", 0.2779, 0.6298, 0.4966], ["O", 0.1281, 0.3367, 0.2699], ["O", 0.3323, 0.2304, 0.618], ["Hf", 0.995, 0.9669, 0.7155], ["O", 0.6865, 0.668, 0.8392], ["O", 0.2488, 0.68, 0.7159], ["O", 0.9999, 0.397, 0.4789], ["Lu", 0.7167, 0.8603, 0.8046], ["O", 0.0078, 0.1466, 0.6671], ["O", 0.5842, 0.2239, 0.4011], ["Lu", 0.7547, 0.5879, 0.5208], ["O", 0.2369, 0.9513, 0.5544], ["O", 0.3804, 0.2796, 0.3419], ["Lu", 0.9322, 0.2173, 0.327], ["Hf", 0.4901, 0.9794, 0.8238], ["O", 0.7808, 0.1276, 0.4075], ["O", 0.5747, 0.1652, 0.628], ["Lu", 0.294, 0.621, 0.8115], ["O", 0.9785, 0.0342, 0.3613], ["O", 0.4019, 0.8784, 0.6232], ["O", 0.7493, 0.2319, 0.281], ["Lu", 0.9025, 0.5713, 0.3662], ["Lu", 0.9441, 0.8963, 0.2785], ["O", 0.1895, 0.4219, 0.7442], ["O", 0.8663, 0.9457, 0.4872], ["Lu", 0.3491, 0.0414, 0.6468], ["Lu", 0.805, 0.6259, 0.7689], ["Lu", 0.336, 0.6577, 0.599], ["O", 0.404, 0.2889, 0.4679], ["O", 0.1032, 0.3018, 0.3996], ["O", 0.983, 0.4362, 0.3564], ["O", 0.7696, 0.7866, 0.7226], ["O", 0.5775, 0.8413, 0.4041], ["Lu", 0.3199, 0.3194, 0.2584], ["O", 0.8412, 0.1817, 0.5489], ["Lu", 0.2265, 0.846, 0.3665], ["O", 0.4531, 0.5487, 0.2635], ["Lu", 0.7852, 0.8646, 0.4018], ["O", 0.3603, 0.8909, 0.4505], ["O", 0.6988, 0.7366, 0.3203], ["Lu", 0.0823, 0.2482, 0.8038], ["Lu", 0.0317, 0.9646, 0.5392], ["Hf", 0.0468, 0.4944, 0.7282], ["O", 0.8265, 0.7122, 0.2235], ["Hf", 0.1578, 0.5082, 0.4125], ["Lu", 0.5029, 0.6835, 0.4795], ["O", 0.898, 0.36, 0.6626], ["O", 0.0829, 0.5844, 0.8066], ["O", 0.7961, 0.4186, 0.5535], ["O", 0.6798, 0.405, 0.7368], ["O", 0.0207, 0.7791, 0.3294], ["O", 0.2054, 0.4221, 0.6002], ["O", 0.1199, 0.6395, 0.5844], ["O", 0.1378, 0.9077, 0.6824], ["Lu", 0.7102, 0.3817, 0.6447], ["Lu", 0.2179, 0.2956, 0.6773], ["O", 0.8586, 0.0403, 0.2613], ["Lu", 0.1651, 0.8069, 0.767], ["O", 0.5503, 0.1612, 0.8577], ["O", 0.5794, 0.098, 0.4957], ["O", 0.9921, 0.8396, 0.7849], ["Hf", 0.4841, 0.8587, 0.702], ["Hf", 0.6517, 0.572, 0.2604], ["O", 0.4461, 0.9971, 0.3336], ["O", 0.3843, 0.966, 0.7396], ["Lu", 0.3771, 0.0881, 0.4879], ["O", 0.966, 0.6228, 0.7095], ["Lu", 0.627, 0.0254, 0.5762], ["O", 0.7628, 0.4842, 0.4415], ["O", 0.637, 0.9448, 0.8732], ["O", 0.5257, 0.3528, 0.2357], ["Hf", 0.1756, 0.7549, 0.5056], ["O", 0.6772, 0.6614, 0.4445], ["Lu", 0.6825, 0.7554, 0.6318], ["Lu", 0.5493, 0.4389, 0.4059], ["O", 0.5216, 0.5417, 0.543], ["Hf", 0.5577, 0.0179, 0.4083], ["Lu", 0.7185, 0.2979, 0.8039], ["O", 0.3904, 0.5324, 0.4037], ["H", 0.782, 0.2717, 0.2423], ["H", 0.7926, 0.0334, 0.2317], ["H", 0.1487, 0.4332, 0.2718], ["H", 0.218, 0.0326, 0.2366], ["H", 0.689, 0.0192, 0.9011], ["H", 0.2696, 0.4154, 0.8987], ["H", 0.6911, 0.6255, 0.8757], ["H", 0.9267, 0.5371, 0.8467]]}, "definitions": "The barrier for holes is the channel's valence edge less the insulator's, and that for electrons is the insulator's conduction edge less the channel's. By our own rule, the glass's valence edge passes over one filled level for every 20 anions, which in oxides usually puts it 0.2 to 0.7 eV under the highest, and with nitrogen can put it further. Its conduction edge passes over up to as many empty levels that are spread over fewer than ten atoms.", "run_times": ["r²SCAN and HSE06 on the channel in our DFT code, 2 runs (3 to 12 atoms): 22 to 28 s each on 16 vCPUs (AMD EPYC, Intel Xeon).", "melt, quench and vibrations of the glass with PET-MAD, 6 runs (104 atoms): 2,492 to 2,646 s each on 4 vCPUs (AMD EPYC).", "r²SCAN relaxation of the glass in our DFT code, 6 runs (104 atoms): 141 to 782 s each on 16 vCPUs (AMD EPYC, Intel Xeon).", "levels of the glass in our DFT code, once with HSE06 and twice with dielectric-dependent PBE0, 6 runs (104 atoms): 577 to 1,160 s each on 16 vCPUs (AMD EPYC, Intel Xeon).", "melt and quench of the film with PET-MAD, 16 runs (116 atoms): 1,221 to 2,185 s each on 4 vCPUs (AMD EPYC, Intel Xeon).", "relaxation of the sheet on the film with PET-MAD and D3, 16 runs (152 atoms): 418 to 865 s each on 4 vCPUs (AMD EPYC).", "r²SCAN+rVV10 relaxation of the stack in our DFT code, 15 runs (152 atoms): 86 to 176 s each on 16 vCPUs (AMD EPYC).", "r²SCAN+rVV10 relaxation of the stack in our DFT code, with no result as it stopped with an error, 2 runs: 186 to 272 s each on 16 vCPUs (AMD EPYC)."]}